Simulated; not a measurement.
{"formula": "Ac2IrBr", "space_group": "R-3m", "property": "optical response and colour of a metal", "method": {"name": "r²SCAN+rVV10", "program": "dft", "known_error": "In our tests on 21 metals, its reflectance near 633 nm missed the measured one by 4 percentage points in the median, but by 19 to 28 in copper, TiN and AuAl₂, and in an earlier test by 38 in VN."}, "notes": ["The spectrum is that of independent particles, without local fields or spin–orbit coupling. The free electrons' damping isn't calculated, but taken as 0.1 eV. The transitions between bands are smeared by 0.1 eV, and their lifetimes, which would smooth peaks and dips, are left out.", "A reflectance is a flat surface's at normal incidence, and the colour is that of its mirror reflection in daylight. They and ε are means over polarisations. The film is free-standing and has that mean ε, and the sunlight is AM1.5G. The sphere is far smaller than the wavelength, and a value for a range is a mean over photon energy. The dip is the lowest clear local minimum from 390 to 750 nm, and its place is only rough.", "The lowest plasmon is taken as the first energy at which ε₁ rises through zero with an ε₂ under 2, or under 5 if that zero is sharp. The strongest peak of energy loss can lie far higher. Over 8 eV ε₁ often grazes zero, so the plasmon can be many eV wide, and another zero could have counted. Its energy hasn't been tested against measurement."], "values": {"unscreened_plasma_energy_of_free_electrons_eV": 2.35, "least_unscreened_plasma_energy_over_polarisations_eV": 0.93, "polarisation_of_plasmon_and_onset": "across c", "lowest_plasmon_eV": 11.97, "interband_onset_eV": null, "reflectance_percent": {"450 nm": 30, "550 nm": 30, "633 nm": 27, "650 nm": 28}, "permittivity_at_633_nm": {"ε1": 6.3, "ε2": 4.2}, "dip_in_reflectance": {"wavelength_nm": 500, "reflectance_percent": 26}, "interband_ε2": {"0.5 eV": 43, "0.75 eV": 28, "1 eV": 15, "1.25 eV": 8.4, "1.5 eV": 5.3, "2 eV": 4.5, "3 eV": 8.4, "5 eV": 5.6}, "colour_CIELAB": {"L*": 60, "a*": 2, "b*": -2, "C*": 3}, "sunlight_absorbed_by_an_opaque_piece_percent": 59, "daylight_through_a_10_nm_film_percent": 52, "width_of_hyperbolic_range_eV": 0.0, "absorption_of_a_small_sphere_in_water_um2_per_um3": {"400 to 700 nm": 13, "700 to 1350 nm": 11}, "mean_interband_ε2_from_800_to_2500_nm": 18}, "structure": {"cell": {"a": 4.321, "c": 24.405}, "sites": [["Ac", "6c", 0, 0, 0.2679], ["Ir", "3a", 0, 0, 0], ["Br", "3b", 0, 0, 0.5]], "relaxed_in": "r²SCAN+rVV10", "starting_structure": "a calculated one from the Alexandria database"}, "ground_state": {"method": "r²SCAN+rVV10", "program": "dft", "energy_above_hull_meV_per_atom": 0, "magnetic_order": "none"}, "notes_on_the_results": {"notes": ["The free electrons' plasma energy is 2.35 eV (2.8 across c and 0.9 along c). The plasmon is given for light polarised across c, where the crystal conducts best. That polarisation's ε₁ first rises through zero at 1.81 eV, but with an ε₂ of 4.5 that is too damped to count as a plasmon. With such a loss a zero counts only if its width is under a fifth of its energy, and this one's width is 0.64 eV. The lowest zero that is sharp, or has little loss, is the plasmon at 11.97 eV. By axis, the lowest plasmons are: none under 8 eV (a zero at 1.81 eV is too damped) across c and 7.31 eV (a zero at 0.24 eV is too damped) along c.", "Up to 8 eV, the mean ε₂ of the transitions between bands has local peaks of 46 at 0.4 eV, 7.6 at 2.2 eV, 10 at 3.8 eV and 6.8 at 6.7 eV. For light polarised across c, the ε₂ of the transitions between bands is already over 1 at 0.3 eV, the lowest energy that is looked at, so no onset is given. A clear window, in which it stays under 1 just above the plasmon, is looked for only where the plasmon lies under 5 eV.", "At 633 nm, by axis, ε is 1.8 + 4.5i across c and 15 + 3.7i along c. Depending on the polarisation, it reflects 23% across c and 36% along c, a contrast of 13 points.", "Between 0.5 and 5 eV, a small sphere of it in water absorbs with its most prominent peak at 1.68 eV, where its cross-section for each volume is 22 μm² per μm³ and ε is −2.0 + 5.1i for the polarisation that absorbs most. By 5 eV that cross-section has risen further, to 65. The sphere's plasmon needs ε₁ near −3.5 and a small ε₂.", "From 0.3 eV, the lowest energy that is looked at, to 1.80 eV, ε₁ is negative for one polarisation and positive for another, and that is the widest of several such stretches. But to count as hyperbolic it has to be larger in size than ε₂ in both, and no such range is 0.05 eV wide. Within that stretch it comes nearest at 1.32 eV, where ε is −9.1 + 9.8i across c and 11 + 2.1i along c."]}, "run_times": {"this_property": ["r²SCAN+rVV10 single point with independent-particle optics (4 atoms, 500 k-points, 65 empty bands, k·p interpolation between the k-points): 56 min on 4 vCPUs (Intel Xeon)."]}}